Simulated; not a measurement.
{"formula": "MgHf2Ag", "space_group": "P4mm", "property": "optical response and colour of a metal", "method": {"name": "r²SCAN", "program": "dft", "known_error": "In our tests on 21 metals, its reflectance near 633 nm missed the measured one by 4 percentage points in the median, but by 19 to 28 in copper, TiN and AuAl₂, and in an earlier test by 38 in VN."}, "notes": ["The spectrum is that of independent particles, without local fields or spin–orbit coupling. The free electrons' damping isn't calculated, but taken as 0.1 eV. The transitions between bands are smeared by 0.1 eV, and their lifetimes, which would smooth peaks and dips, are left out.", "A reflectance is a flat surface's at normal incidence, and the colour is that of its mirror reflection in daylight. They and ε are means over polarisations. The film is free-standing and has that mean ε, and the sunlight is AM1.5G. The sphere is far smaller than the wavelength, and a value for a range is a mean over photon energy. The dip is the lowest clear local minimum from 390 to 750 nm, and its place is only rough.", "r²SCAN puts the filled d bands of Ag too high, so any transitions from them begin too low, in a true metal by some tenths of an eV.", "The lowest plasmon is taken as the first energy at which ε₁ rises through zero with an ε₂ under 2, or under 5 if that zero is sharp. The strongest peak of energy loss can lie far higher. Over 8 eV ε₁ often grazes zero, so the plasmon can be many eV wide, and another zero could have counted. Its energy hasn't been tested against measurement."], "structure": {"cell": {"a": 3.176, "c": 8.177}, "sites": [["Mg", "1a", 0, 0, 0], ["Hf", "1a", 0, 0, 0.4558], ["Hf", "1b", 0.5, 0.5, 0.7077], ["Ag", "1b", 0.5, 0.5, 0.2128]], "relaxed_in": "r²SCAN", "starting_structure": "a calculated one from the Alexandria database"}, "values": {"unscreened_plasma_energy_of_free_electrons_eV": 3.89, "least_unscreened_plasma_energy_over_polarisations_eV": 3.66, "polarisation_of_plasmon_and_onset": "none, as they are those of the mean ε", "lowest_plasmon_eV": 13.22, "interband_onset_eV": null, "reflectance_percent": {"450 nm": 59, "550 nm": 59, "633 nm": 58, "650 nm": 59}, "permittivity_at_633_nm": {"ε1": -2.0, "ε2": 25}, "dip_in_reflectance": {"wavelength_nm": 480, "reflectance_percent": 55}, "interband_ε2": {"0.5 eV": 29, "0.75 eV": 34, "1 eV": 31, "1.25 eV": 30, "1.5 eV": 33, "2 eV": 25, "3 eV": 13, "5 eV": 5.6}, "plasmonic_quality_−ε1/ε2_at_633_nm": 0.08, "colour_CIELAB": {"L*": 81, "a*": 0, "b*": 0, "C*": 1}, "sunlight_absorbed_by_an_opaque_piece_percent": 41, "daylight_through_a_10_nm_film_percent": 19, "width_of_hyperbolic_range_eV": 0.0, "absorption_of_a_small_sphere_in_water_um2_per_um3": {"400 to 700 nm": 14, "700 to 1350 nm": 4.1}, "mean_interband_ε2_from_800_to_2500_nm": 31}, "ground_state": {"method": "r²SCAN", "program": "dft", "energy_above_hull_meV_per_atom": 8, "magnetic_order": "none"}, "notes_on_the_results": {"notes": ["The free electrons' plasma energy is 3.89 eV (4.0 across c and 3.7 along c). The mean ε₁ first rises through zero at 0.65 eV, but with an ε₂ of 38 that is too damped to count as a plasmon. The lowest zero that is sharp, or has little loss, is the plasmon at 13.22 eV.", "The mean ε₂ of the transitions between bands is already over 1 at 0.3 eV, the lowest energy that is looked at, so no onset is given. A clear window, in which it stays under 1 just above the plasmon, is looked for only where the plasmon lies under 5 eV.", "At 633 nm, by axis, ε is −3.3 + 27i across c and 0.63 + 22i along c. Depending on the polarisation, it reflects 61% across c and 54% along c, a contrast of 6 points by the unrounded values.", "Between 0.5 and 5 eV, a small sphere of it in water absorbs with its most prominent peak at 3.24 eV, where its cross-section for each volume is 38 μm² per μm³ and ε is −1.9 + 6.9i for the polarisation that absorbs most. By 5 eV that cross-section has risen further, to 84. The sphere's plasmon needs ε₁ near −3.5 and a small ε₂.", "From 0.50 eV to 0.76 eV, ε₁ is negative for one polarisation and positive for another, and that is the widest of several such stretches. But to count as hyperbolic it has to be larger in size than ε₂ in both, and no such range is 0.05 eV wide. Within that stretch it comes nearest at 0.62 eV, where ε is −9.6 + 33i across c and 13 + 47i along c."]}, "run_times": {"this_property": ["r²SCAN single point with independent-particle optics (4 atoms, 726 k-points, 363-point k-mesh for the optics, 77 bands, k·p interpolation between the k-points): 55 s on 4 vCPUs (AMD EPYC)."]}}